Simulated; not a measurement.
{"formula": "Mn6OF11", "space_group": "Cm", "property": "relaxed structure and formation energy", "method": {"name": "r²SCAN+U (U = 1.7 eV on Mn)", "program": "dft", "known_error": "On oxides and halides with a U in our tests, it missed measured formation enthalpies by 0.03 eV per atom and volumes by 1% on average. Its competing phases and elements may have used any of our builds. Put on one zero, their energies agreed within 0.13 meV per atom in nine of ten, but about one magnetic run in fifty ended in another state."}, "notes": ["A learned potential took the relaxation's first steps, and DFT finished it. No distortion of lower symmetry was looked for, except any that an order of spins or orbitals brings, so the crystal may be unstable against one.", "The hull is built from a list of measured and predicted phases of these elements, in the same method. Most of those were relaxed by a learned potential and then loosely by DFT, which in a few left the potential's cell as it was.", "The energies of the metals with a U, and of O₂, F₂ and Cl₂, each have a shift that is fitted to measured formation enthalpies.", "In our tests on fluorides of Cr and Co, the method favoured the metal's higher valence by about 0.2 eV per metal atom, which bears on the energy above the hull.", "A label such as Mn1 counts that element's sites, in the structure's order.", "The formation energy is relative to Mn's fitted energy, O₂'s fitted energy and F₂'s fitted energy.", "In our tests on five chlorides and bromides, the gap in r²SCAN with a U was up to 1.5 eV too narrow. We have tested no fluoride, whose gap may be several eV too narrow.", "r²SCAN+U can choose the wrong magnetic order, or give one to a crystal that really has none."], "caution": "Some of these results are doubtful; see the notes after them.", "structure": {"cell": {"a": 9.39, "b": 6.897, "c": 7.513, "beta": 109.56}, "sites": [["Mn", "2a", 0, 0, 0], ["Mn", "2a", 0.0031, 0, 0.469], ["Mn", "2a", 0.3152, 0, 0.323], ["Mn", "2a", 0.3309, 0, 0.8152], ["Mn", "2a", 0.6614, 0, 0.1443], ["Mn", "2a", 0.669, 0, 0.6349], ["O", "2a", 0.0909, 0, 0.288], ["F", "2a", 0.2311, 0, 0.0215], ["F", "2a", 0.438, 0, 0.6157], ["F", "2a", 0.5509, 0, 0.3421], ["F", "2a", 0.7628, 0, 0.9338], ["F", "2a", 0.908, 0, 0.6724], ["F", "4b", 0.1621, 0.1929, 0.6383], ["F", "4b", 0.3328, 0.3098, 0.3214], ["F", "4b", 0.498, 0.1979, 0.9751]], "relaxed_in": "r²SCAN+U (U = 1.7 eV on Mn)", "before_relaxation": {"source": "a calculated one from the Alexandria database", "space_group": "Cm", "cell": {"a": 9.527, "b": 7.014, "c": 7.628, "beta": 109.84}, "sites": [["Mn", "2a", 0, 0, 0], ["Mn", "2a", 0.0037, 0, 0.4691], ["Mn", "2a", 0.3163, 0, 0.3218], ["Mn", "2a", 0.3309, 0, 0.8151], ["Mn", "2a", 0.6619, 0, 0.1463], ["Mn", "2a", 0.6688, 0, 0.6378], ["O", "2a", 0.093, 0, 0.2864], ["F", "2a", 0.2302, 0, 0.0208], ["F", "2a", 0.4373, 0, 0.6153], ["F", "2a", 0.5522, 0, 0.3446], ["F", "2a", 0.7634, 0, 0.9357], ["F", "2a", 0.9068, 0, 0.6739], ["F", "4b", 0.1629, 0.1929, 0.6396], ["F", "4b", 0.3333, 0.3094, 0.3201], ["F", "4b", 0.4976, 0.1968, 0.9769]]}}, "values": {"formation_energy_eV_per_atom": -2.832, "energy_above_hull_meV_per_atom": 28, "band_gap_eV": 0.6, "density_g_per_cm3": 4.02, "volume_Å3_per_atom": 12.74, "magnetic_order": "ferrimagnetic", "kind_of_order_is_decided_in_this_method": true, "net_moment_μB_per_formula_unit": 9.0, "dimensions_of_bonding": 3, "is_polar": true, "nearest_neighbours_Å": {"Mn–O": 1.81, "Mn–F": 2.01}, "neighbours": {"Mn1 and Mn3": "1 O at 2.03 to 2.04 Å and 5 F at 2.09 to 2.32 Å [MnOF₅ octahedron, uneven bonds, angles 75 to 108°]", "Mn2": "1 O at 1.81 Å and 5 F (1 at 2.01 and 4 at 2.08 Å) [MnOF₅ octahedron, uneven bonds, angles 78 to 101°]", "Mn4, Mn5 and Mn6": "6 F at 2.06 to 2.17 Å [MnF₆ octahedron, angles 75 to 107°]", "O": "3 Mn (1 at 1.81, 1 at 2.03 and 1 at 2.04 Å)", "F1, F2, F3, F4, F6, F7 and F8": "3 Mn at 2.06 to 2.17 Å", "F5": "3 Mn (1 at 2.01, 1 at 2.17 and 1 at 2.32 Å)"}, "shortest_distances_of_other_pairs_Å": {"Mn–Mn": 3.14}, "lowest_mixture_of_other_formulas": [{"formula": "MnF2", "space_group": "P4_2/mnm", "share_of_atoms": 0.917, "formation_energy_eV_per_atom": -2.953, "structure_is_from": "the Materials Project"}, {"formula": "MnO2", "space_group": "P4_2/mnm", "share_of_atoms": 0.083, "formation_energy_eV_per_atom": -1.836, "structure_is_from": "the Materials Project"}], "energy_above_that_mixture_meV_per_atom": 28}, "notes_on_the_results": {"notes": ["Through their 1 O and 5 F, Mn1 to Mn3 each share edges with 2 Mn, and corners with 8 Mn (Mn–O/F–Mn 122 to 135°). Through their 6 F, Mn4 to Mn6 each share edges with 2 Mn, and corners with 8 Mn (Mn–F–Mn 122 to 134°).", "Another structure of this formula, one from the Materials Project in space group P-1, lies 17 meV per atom below the crystal. That structure has a formation energy of −2.849 eV per atom and 12.6 Å³ per atom, and is listed with 36 atoms in its primitive cell. On its own mesh of k-points, that structure's gap is 2.0 eV in r²SCAN+U (a full calculation may find another magnetic order, and a gap that differs by about 1 eV).", "Occupations of the d shells' natural orbitals, out of 1 for each spin, with U = 1.7 eV on Mn: Mn1, majority 1.00 × 3, 0.99, 0.95 and minority 0.08, 0.07, 0.03, 0.02 × 2; Mn2, majority 1.00, 0.99 × 3, 0.57 and minority 0.18, 0.09, 0.08, 0.07, 0.03; Mn3, majority 1.00 × 3, 0.99, 0.95 and minority 0.09, 0.07, 0.03 × 2, 0.02; Mn4, majority 1.00 × 3, 0.99 × 2 and minority 0.08, 0.07, 0.03, 0.02 × 2. Other sites are left out.", "The electrons with a U may settle in several states, and this is the lowest that a search found in this cell.", "Whether the band gap is direct is left open, since the calculated cell is nearly 3 copies of a smaller one, whose bands it folds together."]}, "run_times": {"relaxation_and_ground_state": ["The learned potential PET-OMat, first guess at the structure, which DFT may not use (18 atoms): 12 s on 4 vCPUs (AMD EPYC).", "r²SCAN+U single point, 4 runs (18 atoms, spin-polarised): from 21 s (30 k-points, light settings) to 31 s (45 k-points) on 4 vCPUs (AMD EPYC), summing to 99 s.", "r²SCAN+U single point, 60 runs (spin-polarised): from 11 s (18 atoms, 72 k-points, light settings) to 92 s (36 atoms, 120 k-points) on 16 vCPUs (AMD EPYC), summing to 23 min.", "r²SCAN+U search for the lowest filling of the orbitals, 2 runs (18 atoms, 16 k-points, spin-polarised, light settings): 25 to 48 s each on 4 vCPUs (AMD EPYC).", "r²SCAN+U relaxation, 7 runs (spin-polarised): from 29 s (18 atoms, 72 k-points, 6 steps) to 1.7 min (36 atoms, 48 k-points, 8 steps) on 16 vCPUs (AMD EPYC), summing to 7.5 min.", "r²SCAN+U single point with band energies, 3 runs (18 atoms, 192 k-points, spin-polarised): from 27 s (bands at 9 k-points) to 49 s (bands at 170 k-points) on 16 vCPUs (AMD EPYC), summing to 1.9 min.", "Together these used 8.8 vCPU-hours."]}}